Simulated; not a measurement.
{"property": "hyperfine couplings of a paramagnetic defect, as ESR and ENDOR would see them", "host": "4H-SiC", "formula": "SiC", "defect": "vanadium (V, which isn't a vacancy) on a site of Si next to a vacancy of Si", "symbol": "V_Si–v_Si", "charge": -1, "spin_S": "1", "lies_on": "the hexagonal site of Si and the quasi-cubic site of Si", "method": "Every coupling is calculated by DFT, and not measured, in the plane-wave PAW program VASP 6.6.1 (a patched build), with the tensors as in Szász, Hornos, Marsman and Gali (Phys. Rev. B 88, 075202). Each is under its method's name: the screened hybrid HSE06; DD-PBE0, an unscreened hybrid with a share of 1/ε∞ = 0.151 of exact exchange (with ε∞ from r²SCAN in our DFT code); the meta-GGA r²SCAN; or the GGA PBEsol. With less exact exchange a trapped carrier tends to spread further. The cell has 160 sites, on r²SCAN's lattice from our DFT code, with the Γ point alone, a cutoff of 400 eV and the PAW files C, Si_GW and V_pv. The starting structure and the spin came from an earlier search over sites, shapes and spins, in r²SCAN and HSE06 in our DFT code. HSE06 relaxed it at that spin, aiming at forces under 0.05 eV/Å. Each method was then made self-consistent at that one structure and spin, from HSE06's orbitals. To show the one k-point's error, which is probably smaller in the hybrids, PBEsol was also run on a 2×2×2 Monkhorst–Pack mesh. The contact term includes VASP's perturbative term for the core's polarisation at C and V, which VASP finds with a GGA's potential in every method. It leaves out the frozen core's polarisation at Si. The calculation is scalar-relativistic, with no spin–orbit coupling, and so has no g shift and no orbital term. It has no vibrations either. Nuclear spins, moments and abundances are from EasySpin's table, after Stone (IAEA INDC(NDS)-0658 and 0650). For V the quadrupole moment is from Stone's later table (INDC(NDS)-0833).", "lab_check": "For transition-metal guests' own nuclei, the method missed its check against 28 measured couplings: HSE06's median error in a coupling's size was 39%, with 8 within 30%. DD-PBE0's was 39%, r²SCAN's 51% and PBEsol's 48%. Even the 16 d³ and d⁵ ions of V to Fe, which have little orbital moment, were all too small in size in HSE06, by 30 to 57%. The 5 d⁷ and d⁸ ions of Co, Ni and Cu, whose orbital term is left out, were all too large, by 15 to 216%. For nuclei other than transition-metal guests' own, the method passed its check against 73 measured couplings of 45 centres: HSE06's median error in a coupling's size was 7%, with 65 within 30%. DD-PBE0's was 7%, r²SCAN's 10% and PBEsol's 19%. HSE06's median error in 16 measured quadrupole couplings' sizes was 8%, and 58 of 71 centres had the point group of their source's model. Signs weren't checked, and many of the measured values were read from abstracts or from others' tables. Another 8 measured centres have no finished calculation.", "known_error": "In tests in HSE06 on a few centres, the largest coupling of the atom with the most spin changed by up to 7% in a cell twice as large (5 centres, in SiC, AlN, Si₃N₄ and HfO₂), by up to 3% with a higher cutoff and finer grids (9 centres), and by under 1% when relaxed further (10). In the first two of those tests, weaker couplings changed by up to 11% and 6%. All of those were at the Γ point. For five more centres in smaller cells of InGaZnO₄, In₂O₃ and ZnO, three of them at a mean-value point, the higher cutoff and finer grids changed none by over 4%. In narrower gaps the spin reaches further, and the errors are larger: for Se⁺ in Si, in PBEsol, 512 sites on a mesh changed the nearest Si's coupling by about 20%, and a weaker one by over a factor of two. Each PAW file was tested on a few small radicals or free ions, against all-electron X2C in PySCF in the same functional, with the coupling's operator by our own code. Each isotope below has VASP's error in a for the worst test with s-like spin, and for the worst with pure p or d spin, whose a comes from polarisation alone, where there was such a test. Those errors are percentages of the all-electron HSE06 value, and a positive one lies on the side away from zero. With p or d spin, much of r²SCAN's and PBEsol's difference from HSE06 in a is this error in the core's treatment, so b and the atoms' spins compare the functionals more fairly. The field gradients weren't tested in that way. Quadrupole couplings of B, Zn, Ga, Ge and In may be somewhat off. Searching 61 defects again, with three times the random moves, found a lower state at 7 of their 183 stable charges (4%).", "definitions": "Couplings are for H = S·A·I, with the state's whole spin S, and include the sign of the isotope's magnetic moment. The isotropic part a is the contact term. The axial part b is half of the dipolar principal value of largest size, so an axial tensor has a + 2b along its axis and a − b across it. At g = 2, 28.0 MHz splits a line by 1 mT. Vzz is the electric field gradient's principal value of largest size, and η is |Vxx − Vyy|/|Vzz|. In the methods other than HSE06, b and Vzz are from the principal values whose axes lie nearest to HSE06's. An atom's spin is the net spin, in electrons, of all the space that is nearer to it than to any other atom, so a vacancy's is shared among its neighbours. The parts by angular momentum are those within its PAW sphere, which misses much of a diffuse orbital and can take in some of a neighbour's. Places are in Å from the defect's middle. They and the axes are in the Cartesian frame of the primitive cell below. A small v is a vacancy.", "notes": ["Another state, with Sz = 0, was relaxed too, and in HSE06 lies 0.08 eV above this one. That one has opposed spins, and so is a mixture of spin states, whose own energies usually lie further apart.", "Spin lies in the d shell of V. Except in high-spin d⁵ and octahedral d³, the missing orbital term can change its couplings by up to a factor of three, or even their sign."], "structure_in_HSE06": {"in_words": "One V lies on a 4-fold site of Si, with 4 C at 1.77 to 2.01 Å. A 4-fold site of Si is empty, 2.99 Å from the V.", "atoms_as_element_x_y_z_spin": ["V -0.76 -0.44 1.21 -0.12", "C 0.75 0.43 0.93 0.09", "C -0.75 -2.31 0.67 0.01", "C -2.38 0.50 0.67 0.01", "C -0.78 -0.45 3.22 0.00", "C 0.76 2.34 -1.89 0.50", "C 2.41 -0.51 -1.89 0.50", "C -0.92 -0.53 -1.89 0.60"]}, "spin_on_all_atoms_by_element": {"HSE06": {"C": 2.02, "Si": 0.09, "V": -0.12}, "DD-PBE0": {"C": 1.95, "Si": 0.11, "V": -0.06}, "r²SCAN": {"C": 1.99, "Si": 0.07, "V": -0.06}, "PBEsol": {"C": 1.86, "Si": 0.16, "V": -0.02}, "PBEsol on the mesh": {"C": 1.85, "Si": 0.17, "V": -0.02}}, "isotopes": {"⁵¹V": {"I": "7/2", "γ/2π_MHz/T": 11.213, "Q_barn": -0.052, "natural_abundance_percent": 99.75, "tests_on_radicals": {"with pure d spin": {"all_electron_a_in_HSE06_MHz": -278, "VASP's_error_percent": {"HSE06": 1, "PBEsol": 5}}}}, "¹³C": {"I": "1/2", "γ/2π_MHz/T": 10.708, "natural_abundance_percent": 1.07, "tests_on_radicals": {"with s-like spin": {"all_electron_a_in_HSE06_MHz": 288, "VASP's_error_percent": {"HSE06": 1, "r²SCAN": 9, "PBEsol": 5}}, "with pure p spin": {"all_electron_a_in_HSE06_MHz": 83.2, "VASP's_error_percent": {"HSE06": 5, "r²SCAN": 40, "PBEsol": 19}}, "VASP's_error_in_b_in_HSE06_percent": 3}}, "²⁹Si": {"I": "1/2", "γ/2π_MHz/T": -8.465, "natural_abundance_percent": 4.6832, "tests_on_radicals": {"with s-like spin": {"all_electron_a_in_HSE06_MHz": -416, "VASP's_error_percent": {"HSE06": 1, "r²SCAN": -5, "PBEsol": 2}}, "with pure p spin": {"all_electron_a_in_HSE06_MHz": -145, "VASP's_error_percent": {"HSE06": 3, "r²SCAN": -15, "PBEsol": 8}}, "VASP's_error_in_b_in_HSE06_percent": -1}}}, "about_the_shells": "No symmetry was imposed on the runs. The approximate point group has those of the crystal's operations that keep the nearby atoms within 0.07 Å (0.2 Å in a flexible network, if its bonds match), and the main spins and their couplings within 15%, in HSE06 or on a mesh if one was run. Spins and tensors are averaged over it, since the supercell and its k-point often have less symmetry than the defect. Where they split like nuclei by more than that, the group found is too low. A shell is the nuclei of one element that lie about as far from the defect's middle and whose principal values match within about 5% of the largest, by symmetry or by chance. Its values are their mean, and its place, neighbours and axis are those of one of them. Only the defect's own atoms, those with the most spin and the most strongly coupled are given, and none that lies nearly as close to the defect's image in the next cell. The values are for one frozen structure, whose spin can be gathered on fewer atoms than ESR finds. A real centre that hops or tunnels between like distortions shows their average, and one on another of the host's sites may differ.", "approximate_point_group": "Cs", "shells": [{"nucleus": "⁵¹V", "count": 1, "role": "the defect's own", "place_Å": "-0.76 -0.44 1.21", "from_the_nearest_atom_with_the_most_spin_Å": 3.1, "neighbours": "4 C at 1.77 to 2.01 Å", "spin_on_each_atom": {"HSE06": -0.115, "DD-PBE0": -0.061, "r²SCAN": -0.059, "PBEsol": -0.018, "PBEsol on the mesh": -0.016}, "spin_in_its_sphere_in_HSE06": {"s": -0.001, "d": -0.115}, "isotropic_a_MHz": {"HSE06": 0.65, "DD-PBE0": -0.17, "r²SCAN": -1.79, "PBEsol": -0.15, "PBEsol on the mesh": -0.01}, "core's_part_of_a_in_HSE06_MHz": 14.8, "axial_b_MHz": {"HSE06": 4.28, "DD-PBE0": 2.27, "r²SCAN": 2.09, "PBEsol": 0.76, "PBEsol on the mesh": 0.77}, "principal_values_in_HSE06_MHz": [9.21, -7.19, -0.07], "quadrupole_coupling_eQVzz/h_MHz": {"HSE06": 8.4, "DD-PBE0": 8.42, "r²SCAN": 8.24, "PBEsol": 8.36, "PBEsol on the mesh": 8.66}, "η_in_HSE06": 0.21}, {"nucleus": "¹³C", "count": 1, "role": "the one with the most spin in HSE06", "place_Å": "-0.92 -0.53 -1.89", "neighbours": "3 Si at 1.84 Å", "spin_on_each_atom": {"HSE06": 0.605, "DD-PBE0": 0.58, "r²SCAN": 0.596, "PBEsol": 0.524, "PBEsol on the mesh": 0.518}, "spin_in_its_sphere_in_HSE06": {"s": 0.029, "p": 0.301}, "isotropic_a_MHz": {"HSE06": 66.8, "DD-PBE0": 61.0, "r²SCAN": 85.3, "PBEsol": 51.6, "PBEsol on the mesh": 52.6}, "core's_part_of_a_in_HSE06_MHz": -30.0, "axial_b_MHz": {"HSE06": 26.4, "DD-PBE0": 25.5, "r²SCAN": 26.8, "PBEsol": 22.5, "PBEsol on the mesh": 22.2}, "principal_values_in_HSE06_MHz": [119, 40.6, 40.2], "axis_of_b_in_HSE06": "0.83 0.48 0.30"}, {"nucleus": "¹³C", "count": 2, "place_Å": "2.41 -0.51 -1.89", "from_the_nearest_atom_with_the_most_spin_Å": 3.33, "neighbours": "3 Si at 1.83 Å", "spin_on_each_atom": {"HSE06": 0.502, "DD-PBE0": 0.49, "r²SCAN": 0.501, "PBEsol": 0.461, "PBEsol on the mesh": 0.463}, "spin_in_its_sphere_in_HSE06": {"s": 0.026, "p": 0.255}, "isotropic_a_MHz": {"HSE06": 63.0, "DD-PBE0": 57.7, "r²SCAN": 77.4, "PBEsol": 49.8, "PBEsol on the mesh": 53.2}, "core's_part_of_a_in_HSE06_MHz": -25.2, "axial_b_MHz": {"HSE06": 21.9, "DD-PBE0": 21.4, "r²SCAN": 22.6, "PBEsol": 19.6, "PBEsol on the mesh": 19.6}, "principal_values_in_HSE06_MHz": [107, 41.5, 40.7], "axis_of_b_in_HSE06": "0.82 -0.51 -0.27"}, {"nucleus": "¹³C", "count": 1, "place_Å": "0.75 0.43 0.93", "from_the_nearest_atom_with_the_most_spin_Å": 3.41, "neighbours": "1 V at 1.77 Å and 2 Si at 1.84 Å", "spin_on_each_atom": {"HSE06": 0.087, "DD-PBE0": 0.05, "r²SCAN": 0.047, "PBEsol": 0.025, "PBEsol on the mesh": 0.025}, "spin_in_its_sphere_in_HSE06": {"s": 0.003, "p": 0.046}, "isotropic_a_MHz": {"HSE06": 6.17, "DD-PBE0": 3.0, "r²SCAN": 4.38, "PBEsol": 0.42, "PBEsol on the mesh": 0.54}, "core's_part_of_a_in_HSE06_MHz": -4.82, "axial_b_MHz": {"HSE06": 3.96, "DD-PBE0": 2.29, "r²SCAN": 2.28, "PBEsol": 1.04, "PBEsol on the mesh": 0.98}, "principal_values_in_HSE06_MHz": [14.1, 2.49, 1.92], "axis_of_b_in_HSE06": "0.03 0.01 1.00"}, {"nucleus": "²⁹Si", "count": 1, "place_Å": "-0.76 -0.44 -3.72", "from_the_nearest_atom_with_the_most_spin_Å": 1.84, "neighbours": "4 C at 1.84 to 1.90 Å", "spin_on_each_atom": {"HSE06": 0.004, "DD-PBE0": 0.005, "r²SCAN": 0.001, "PBEsol": 0.008, "PBEsol on the mesh": 0.008}, "spin_in_its_sphere_in_HSE06": {"s": -0.003, "p": -0.007, "d": 0.008}, "isotropic_a_MHz": {"HSE06": 13.7, "DD-PBE0": 12.3, "r²SCAN": 13.3, "PBEsol": 9.95, "PBEsol on the mesh": 9.84}, "axial_b_MHz": {"HSE06": 0.17, "DD-PBE0": 0.13, "r²SCAN": 0.14, "PBEsol": 0.04, "PBEsol on the mesh": 0.03}, "principal_values_in_HSE06_MHz": [14.0, 13.5, 13.5], "axis_of_b_in_HSE06": "0.60 0.35 0.72"}, {"nucleus": "²⁹Si", "count": 2, "place_Å": "2.29 -2.20 -1.21", "from_the_nearest_atom_with_the_most_spin_Å": 3.68, "neighbours": "4 C at 1.83 to 1.91 Å", "spin_on_each_atom": {"HSE06": 0.007, "DD-PBE0": 0.009, "r²SCAN": 0.005, "PBEsol": 0.013, "PBEsol on the mesh": 0.015}, "spin_in_its_sphere_in_HSE06": {"s": -0.003, "p": -0.004, "d": 0.009}, "isotropic_a_MHz": {"HSE06": 13.0, "r²SCAN": 12.2, "PBEsol": 9.57, "PBEsol on the mesh": 6.6}, "axial_b_MHz": {"HSE06": -0.57, "DD-PBE0": -0.58, "r²SCAN": -0.56, "PBEsol": -0.58, "PBEsol on the mesh": -0.43}, "principal_values_in_HSE06_MHz": [13.8, 13.2, 11.8], "axis_of_b_in_HSE06": "0.12 0.88 -0.47"}, {"nucleus": "²⁹Si", "count": 2, "place_Å": "-0.76 -2.23 -1.22", "from_the_nearest_atom_with_the_most_spin_Å": 1.84, "neighbours": "4 C at 1.84 to 1.90 Å", "spin_on_each_atom": {"HSE06": 0.011, "DD-PBE0": 0.012, "r²SCAN": 0.007, "PBEsol": 0.014, "PBEsol on the mesh": 0.015}, "spin_in_its_sphere_in_HSE06": {"s": -0.003, "p": -0.005, "d": 0.01}, "isotropic_a_MHz": {"HSE06": 12.8, "DD-PBE0": 11.4, "r²SCAN": 12.5, "PBEsol": 9.02, "PBEsol on the mesh": 8.45}, "axial_b_MHz": {"HSE06": -0.43, "DD-PBE0": -0.44, "r²SCAN": -0.4, "PBEsol": -0.39, "PBEsol on the mesh": -0.4}, "principal_values_in_HSE06_MHz": [13.6, 12.9, 11.9]}, {"nucleus": "²⁹Si", "count": 2, "place_Å": "2.30 -0.44 -3.71", "from_the_nearest_atom_with_the_most_spin_Å": 3.7, "neighbours": "4 C at 1.83 to 1.90 Å", "spin_on_each_atom": {"HSE06": 0.002, "DD-PBE0": 0.004, "r²SCAN": 0.001, "PBEsol": 0.007, "PBEsol on the mesh": 0.007}, "spin_in_its_sphere_in_HSE06": {"s": -0.003, "p": -0.006, "d": 0.007}, "isotropic_a_MHz": {"HSE06": 12.0, "DD-PBE0": 10.9, "PBEsol": 9.24, "PBEsol on the mesh": 9.28}, "axial_b_MHz": {"HSE06": 0.1, "DD-PBE0": 0.07, "r²SCAN": 0.07, "PBEsol": 0.05, "PBEsol on the mesh": 0.01}, "principal_values_in_HSE06_MHz": [12.2, 11.9, 11.8], "axis_of_b_in_HSE06": "-0.38 0.32 0.87"}], "zero_field_splitting": {"about": "It's for H = D(Sz² − S(S+1)/3) + E(Sx² − Sy²), and has only the electrons' magnetic dipole interaction, in one spin-polarised determinant. That leaves out spin–orbit coupling, which matters beside heavier atoms, or where two spins share one atom or a diatomic. It isn't corrected for spin contamination, which can change it by tens of per cent. A D or an E under about 150 MHz can be wholly the supercell's, and where E is near D/3, D's sign means little. Unless symmetry makes it zero, a small E beside a large D is rough, and is given only as a bound. It missed its check against 8 measured centres in diamond, SiC and h-BN: HSE06's median error in D's size was 42%, with 6 too large, and PBEsol's was 23%.", "D_MHz": {"HSE06": 1967, "DD-PBE0": 1896, "r²SCAN": 2110, "PBEsol": 1794}, "size_of_E_MHz": {"HSE06": 123, "DD-PBE0": 137, "r²SCAN": 183, "PBEsol": 99}, "axis_in_HSE06": "-0.07 -0.04 1.00"}, "agreement_between_methods": {"about": "Each is against HSE06. The overlap is 1 − Σ|s − s′|/Σ(|s| + |s′|) over all atoms, and is 1 where their spins are the same. The counts and the mean are over the shells above that have a principal value of 5 MHz or more in HSE06, and the mean is of the changes' sizes, in the principal value whose axis lies nearest to that of HSE06's largest.", "DD-PBE0": {"overlap_of_the_atoms'_spins": 0.96, "shells_with_the_same_sign_of_a": "7 of 8", "same_strongest_shell": true, "mean_change_in_the_largest_principal_value_percent": 19}, "r²SCAN": {"overlap_of_the_atoms'_spins": 0.96, "shells_with_the_same_sign_of_a": "7 of 8", "same_strongest_shell": true, "mean_change_in_the_largest_principal_value_percent": 19}, "PBEsol": {"overlap_of_the_atoms'_spins": 0.89, "shells_with_the_same_sign_of_a": "7 of 8", "same_strongest_shell": true, "mean_change_in_the_largest_principal_value_percent": 39}}, "host_crystal": {"space_group": "P6_3mc", "primitive_cell_Å": ["3.0779 0.0000 0.0000", "-1.5390 2.6655 0.0000", "0.0000 0.0000 10.0772"], "supercell_matrix": [[0, 4, 0], [2, -1, -1], [-5, -2, 0]], "nearest_image_Å": 12.3}, "run_times": ["a rough start in PBEsol or PBEsol+U, an HSE06 relaxation, and the couplings in HSE06 and then in the three other methods, and in PBEsol on a mesh, in VASP (159 atoms): 8,591 s on 16 vCPUs (AMD EPYC).", "a rough start in PBEsol or PBEsol+U and an HSE06 relaxation of the other state, in VASP (159 atoms): 4,510 s on 16 vCPUs (AMD EPYC)."]}